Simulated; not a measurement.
{"formula": "Tm", "space_group": "P6_3/mmc", "property": "the elastic constants, and the bulk, shear and Young's moduli", "method": {"name": "small strains, starting from the crystal as relaxed in LDA", "program": "our DFT code", "run_in": "LDA", "as_run": ["Our DFT code strained the relaxed crystal, in LDA."], "in_general": "The cell is strained slightly along each independent direction, its atoms are relaxed, and the elastic constants are read from the stresses, in the ground state's own method and magnetic order. The moduli are Hill's means for a dense polycrystal at 0 K. They say how a perfect crystal gives at first, and nothing of when it yields or breaks. Our DFT code, VASP or ABINIT gives the forces and stresses, and our own scripts fit the constants to them. Outside our DFT code they also relax the atoms, and they correct VASP's stress for its cutoff.", "caveats": ["Our PAW files hold the 4f electrons of Tm in the core, as those of a trivalent ion, so its 4f moments and levels are left out unless a method treats that shell by name."]}, "notes": ["Our DFT code strained the relaxed crystal, in LDA."], "values": {"bulk_modulus_in_GPa": 50, "shear_modulus_in_GPa": 32, "Young's_modulus_in_GPa": 80}, "structure": {"cell": {"a": 3.434, "c": 5.321}, "sites": [["Tm", "2c", "1/3", "2/3", 0.25]], "relaxed_in": "LDA", "starting_structure": "a measured one from the Crystallography Open Database"}, "notes_on_the_results": {"notes": ["Elastic constants in GPa (atoms relaxed under strains of about 2%, x along a and y in the plane of a and b): C₁₁ = 88.9, C₁₂ = 24.7, C₁₃ = 30.6, C₃₃ = 104, C₄₄ = 31.8.", "A polycrystal, by Hill's mean: bulk modulus 50.1 GPa, shear modulus 32.2 GPa, Young's modulus 79.5 GPa, Poisson's ratio 0.24."]}, "run_times": {"this_calculation": ["Our DFT code, LDA relaxation in a fixed cell for the elastic constants, 2 runs (2 atoms, 9,216 k-points, 1 step): 5 s each on 4 vCPUs (AMD EPYC).", "Our DFT code, LDA relaxation in a fixed cell for the elastic constants, 2 runs (2 atoms, 9,216 k-points, 3 steps): 22 to 26 s each on 16 vCPUs (Intel Xeon).", "Together these used 13 vCPU-minutes."]}}